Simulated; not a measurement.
{"formula": "Ta2NiRu5B2", "space_group": "P4/mbm", "property": "orbital make-up of the electronic states", "method": {"name": "r²SCAN, with Löwdin's projections of the states", "program": "our DFT code", "known_error": "In our tests on 61 crystals, our DFT code and VASP agreed within 0.05 eV on a centre and 1 point on a share nine times in ten, but another choice of orbitals often changes a share by 10 to 60% of itself, and typically moves a centre by 0.1 eV, or by 0.3 for an early metal's d and 0.7 for a metal's p."}, "notes": ["Our DFT code projects the states on free atoms' orbitals, made orthogonal by Löwdin's method, and our own script averages over energy, so counts and shares are approximate.", "A shell's centre is the mean energy of the middle 80% of its filled states, over all its element's atoms, and its marks are the means around their 10% and 90% points. Its count includes its share of the bonds, so a formally empty shell has one too.", "Energies are from the Fermi level, and states are counted down to −12 eV, or −17 for Ta 5d and B 2p. A shell may have gaps between its marks, so its centre is a mean and needn't be a level. Weight in a distant band can pull a mark far out, and the centre too.", "Densities of states are of both spins, and are converged to about 5%, except beside narrow peaks and in dips. Those at the Fermi level are averaged over about 0.1 eV, so beside a steep edge they take in its tail.", "The rest of the states lies in shells that aren't named, such as most elements' outer s, or in no orbital, as between the atoms. Most metals' empty p shells aren't projected on, so their neighbours' counts and shares take in part of that weight.", "These states are calculated without spin–orbit coupling, which would split Ta 5d.", "The remaining notes are on the crystal's structure and ground state.", "r²SCAN can give a metal moments that are too large, or that the real one lacks, and can choose the wrong order."], "values": {"filled_shells": {"Ta 5d": {"electrons_per_atom": 3.7, "centre_eV": -3.26, "lower_mark_eV": -6.0, "upper_mark_eV": -0.9}, "Ni 3d": {"electrons_per_atom": 8.6, "centre_eV": -2.25, "lower_mark_eV": -4.1, "upper_mark_eV": -0.7}, "Ru 4d": {"electrons_per_atom": 7.2, "centre_eV": -3.25, "lower_mark_eV": -6.0, "upper_mark_eV": -0.9}, "B 2p": {"electrons_per_atom": 2.5, "centre_eV": -4.8, "lower_mark_eV": -6.8, "upper_mark_eV": -1.7}}, "states_at_the_fermi_level_per_eV_per_atom": 0.44, "mean_states_per_eV_per_atom_in_ranges_from_the_fermi_level": {"−1.5 to 0 eV": 0.84, "−0.3 to 0 eV": 0.37, "0 to 0.3 eV": 0.62, "0 to 1.5 eV": 0.61}, "shares_at_the_fermi_level_percent": {"Ru 4d": 51, "Ni 3d": 19, "Ta 5d": 19, "B 2p": 4, "the rest": 7}, "states_at_the_fermi_level_per_eV_per_atom_of_its_element": {"Ta 5d": 0.42, "Ni 3d": 0.85, "Ru 4d": 0.45, "B 2p": 0.092}}, "structure": {"cell": {"a": 9.147, "c": 2.99}, "sites": [["Ta", "4g", 0.1771, 0.6771, 0], ["Ni", "2a", 0, 0, 0], ["Ru", "2c", 0, 0.5, 0.5], ["Ru", "8j", 0.0727, 0.2123, 0.5], ["B", "4g", 0.3744, 0.8744, 0]], "relaxed_in": "r²SCAN", "starting_structure": "a calculated one from the Alexandria database"}, "ground_state": {"method": "r²SCAN", "program": "our DFT code", "energy_above_hull_meV_per_atom": 21, "magnetic_order": "antiferromagnetic"}, "notes_on_the_results": {"notes": ["Within 1.5 eV of the Fermi level the density of states, per eV and atom and averaged over about 0.1 eV, is highest (1.17) at −1.45 eV. Within 1.5 eV of the Fermi level it is lowest (0.33) at −0.25 eV."]}, "run_times": {"this_property": ["Our DFT code, r²SCAN single point with density of states (40 atoms, 96 k-points, 539-point k-mesh for the density of states, spin-polarised): 8.9 min on 16 vCPUs (Intel Xeon)."]}}